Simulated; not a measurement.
{"formula": "ZrTi3", "space_group": "Pmmn", "property": "plasma frequency and Fermi velocity", "method": {"name": "r²SCAN", "program": "The DFT code and BoltzTraP2 26.3.1", "known_error": "In our tests on 28 metals, its plasma frequencies missed the measured ones by 13% in the median and were mostly too high, most of all in the magnets Fe and FeSn, at 1.7 and 2.6 times the measured."}, "notes": ["BoltzTraP2 interpolated the bands from 1595 irreducible k-points. The sums over the Fermi surface are at 300 K, without spin–orbit coupling. The plasma frequency is Drude's, unscreened. All electrons are taken to have one mean free path λ, which isn't calculated. Correlations that make electrons heavier are left out."], "values": {"plasma_frequency_eV": 3.27, "rms_fermi_velocity_1e5_m_per_s": 2.9, "resistivity_times_mean_free_path_1e-16_ohm_m2": 14.5, "lowest_plasma_frequency_eV": 3.22, "highest_plasma_frequency_eV": 3.32, "resistivity_times_mean_free_path_along_best_axis_1e-16_ohm_m2": 13.1, "resistivity_times_mean_free_path_along_worst_axis_1e-16_ohm_m2": 15.6}, "structure": {"origin_choice": 2, "cell": {"a": 4.757, "b": 6.034, "c": 5.255}, "sites": [["Zr", "2a", 0.25, 0.25, 0.1554], ["Ti", "2b", 0.25, 0.75, 0.1892], ["Ti", "4e", 0.25, 0.004, 0.659]], "relaxed_in": "r²SCAN", "starting_structure": "a calculated one from the Open Quantum Materials Database"}, "ground_state": {"method": "r²SCAN", "program": "dft", "energy_above_hull_meV_per_atom": 46, "magnetic_order": "none"}, "notes_on_the_results": {"notes": ["The plasma frequency is 3.32 eV along a, 3.27 along c and 3.22 along b, with a root mean square of 3.27. On their own k-mesh, these sums have 0.92 states per eV and atom at the Fermi level.", "The resistivity times λ is 13.1 × 10⁻¹⁶ Ω m² along a, 14.9 along b and 15.6 along c, with a harmonic mean of 14.5."]}, "run_times": {"this_property": ["r²SCAN single point with band energies (8 atoms, 300 k-points, bands at 100 k-points): 19 s on 4 vCPUs (AMD EPYC).", "r²SCAN single point with band energies, 6 runs (8 atoms, 300 k-points): from 9 s (bands at 246 k-points) to 26 s (bands at 1,595 k-points) on 16 vCPUs (AMD EPYC), summing to 87 s.", "BoltzTraP2, band interpolation and Boltzmann transport, 4 runs (8 atoms, 10 bands): from 4 s (100 irreducible k-points) to 15 s (1,595 irreducible k-points) on 4 vCPUs (AMD EPYC), summing to 30 s.", "Together these used 26 vCPU-minutes."]}}